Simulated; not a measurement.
{"formula": "Y2RuO6", "space_group": "P2_1/c", "property": "infrared spectrum", "method": {"name": "PBEsol+U (U = 3.5 eV on Ru), from the harmonic vibrations at Γ and the Born charges", "program": "dft", "known_error": "In our tests of r²SCAN on 200 measured infrared and Raman lines of 41 crystals, half of the frequencies were within 1.6% and nine in ten within 7%, soft ones worst, but no intensity was compared with a measurement; none of those tests was on a magnet or was in PBEsol+U."}, "notes": ["By symmetry, the optical modes are 12Ag + 12Bg, seen in Raman spectra alone; and 14Au + 13Bu, seen in infrared spectra alone.", "Only a few kinds of bond are examined in naming a mode's motion, so it may also stretch others.", "The lines are at their harmonic, transverse frequencies. Stability away from Γ wasn't calculated. Intensities are areas, averaged over directions and for a mole of the formula as it's written. A relative one has the largest as 100, and is null where symmetry forbids the line. Brackets give the direction of the field that is absorbed. Only the main shares of the kinetic energy are given.", "The remaining notes are on the crystal's structure and ground state.", "r²SCAN can choose the wrong magnetic order, or give one to a crystal that really has none."], "caution": "Some of these results are doubtful; see the notes after them.", "structure": {"cell": {"a": 5.336, "b": 5.832, "c": 8.641, "beta": 121.14}, "sites": [["Y", "4e", 0.3015, 0.0948, 0.7595], ["Ru", "2a", 0, 0, 0], ["O", "4e", 0.083, 0.0592, 0.2358], ["O", "4e", 0.2207, 0.7245, 0.0792], ["O", "4e", 0.3561, 0.1647, 0.056]], "relaxed_in": "r²SCAN", "starting_structure": "a calculated one from the Alexandria database"}, "values": {"infrared_active_lines": 27, "strongest_line_cm-1": null}, "ground_state": {"method": "r²SCAN", "program": "dft", "energy_above_hull_meV_per_atom": 85, "magnetic_order": "antiferromagnetic"}, "notes_on_the_results": {"notes": ["In r²SCAN the gap is under 0.3 eV, so the crystal was relaxed again in PBEsol+U, with a U of 3.5 eV on Ru. These results are for that crystal, and the structure that is given is the one from which it began. The new cell is 1.5% smaller, and its gap on the k-mesh is 0.19 eV. In PBEsol+U the least direct gap is only 0.30 eV, just under our limit of 0.3 eV, below which the response to a field may not be converged. So the spectrum's numbers are only as calculated, and none but the number of lines counts as a value.", "The second strongest line, at 548 cm⁻¹, is 93% as strong as the strongest, so a small error could make them change places.", "The Born charges, as means over directions and each element's atoms, are 4.05 for Y, 6.52 for Ru and −2.44 for O. A line's dipole needn't follow from the mean Born charges, since their principal values run from 3.25 to 5.04 for Y and from −4.13 to −1.30 for O.", "The remaining notes are on the crystal's structure and ground state.", "Without a U, the gap in r²SCAN of a compound with moments on an open d shell can be several times too narrow.", "The ground state leaves out spin–orbit coupling, which is strong on Ru, and can change or remove the moments, and with them the order and any gap."]}, "run_times": {"this_property": ["PBEsol+U single point, 6 runs (36 atoms, 24 k-points, spin-polarised): 25 to 41 s each on 4 vCPUs (AMD EPYC), summing to 3.6 min.", "PBEsol+U single point, 2 runs (36 atoms, 96 k-points, spin-polarised): 21 to 29 s each on 16 vCPUs (AMD EPYC).", "PBEsol+U search for the lowest filling of the orbitals (36 atoms, 9 k-points, spin-polarised, light settings): 2.0 min on 4 vCPUs (AMD EPYC).", "PBEsol+U relaxation (36 atoms, 50 k-points, spin-polarised, 6 steps): 38 s on 16 vCPUs (AMD EPYC).", "PBEsol+U single point with band energies, 3 runs (36 atoms, 96 k-points, spin-polarised): from 20 s (bands at 8 k-points) to 69 s (bands at 103 k-points) on 16 vCPUs (AMD EPYC), summing to 2.0 min.", "PBEsol+U DFPT Γ-point phonons, permittivity and Born charges with their ground state (36 atoms, 96 k-points, further k-points of its own for the field's response, spin-polarised): 14 min on 16 vCPUs (AMD EPYC).", "Together these used 4.9 vCPU-hours."]}}